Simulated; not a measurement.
{"formula": "InAlP2", "space_group": "I-42d", "property": "relaxed structure and ground state", "method": {"name": "PBE", "program": "VASP 6.6.1", "in_general": "The crystal is relaxed with density functional theory in VASP, a plane-wave PAW code, using PBE, a GGA functional, with spin. DFT starts from a learned potential's guess (PET-MAD or PET-OMat) where that lies near the starting structure, and from the starting structure too where the guess goes far. A few collinear magnetic orders are tried wherever a moment survives, and the relaxation keeps the starting symmetry unless such an order lowers it. All this is at 0 K, for perfectly ordered crystals, without zero-point energy, spin–orbit coupling, a Hubbard U or long-range dispersion forces. VASP gives the energies, forces and stresses, and our own optimiser moves the atoms and the cell, with the stress corrected for the finite cutoff.", "caveats": ["The real crystal is zinc blende with In and Al at random. This is an ordered model of it, of the chalcopyrite type."]}, "structure": {"cell": {"a": 5.727, "c": 11.402}, "sites": [["In", "4a", 0, 0, 0], ["Al", "4b", 0, 0, 0.5], ["P", "8d", 0.278, 0.25, 0.125]], "relaxed_in": "PBE", "starting_structure": "a calculated one from the Alexandria database", "before_relaxation": {"space_group": "I-42d", "cell": {"a": 5.725, "c": 11.394}, "sites": [["In", "4a", 0, 0, 0], ["Al", "4b", 0, 0, 0.5], ["P", "8d", 0.2781, 0.25, 0.125]]}}, "values": {"volume_Å3_per_atom": 23.37, "density_g_per_cm3": 3.62, "formation_energy_eV_per_atom": -0.436, "band_gap_eV": 1.68, "least_direct_gap_eV": 1.68, "magnetic_order": "none"}, "notes_on_the_results": {"notes": ["Relaxed InAlP₂: space group I-42d, 8 atoms in the primitive cell, 23.37 Å³ per atom, 3.62 g/cm³", "Neighbours: In has 4 P at 2.57 Å [InP₄ tetrahedron]. Al has 4 P at 2.39 Å [AlP₄ tetrahedron]. P has 2 Al at 2.39 Å and 2 In at 2.57 Å.", "Formation energy: −0.436 eV per atom, from tetragonal In (space group I4/mmm), fcc Al (space group Fm-3m) and black P (space group Cmce; measured enthalpies usually start from red P or else from white P, which lies higher).", "Magnetism: no moments survive from a start with parallel spins.", "Band gap (PBE): 1.68 eV, direct, at Γ."]}, "run_times": {"this_calculation": ["The learned potential PET-MAD, first guess at the structure, which DFT may not use (8 atoms): 18 s on 4 vCPUs (Intel Xeon).", "VASP, PBE single point, 2 runs (8 atoms): 21 s (32 k-points, spin-polarised, light settings) and 26 s (147 k-points) on 16 vCPUs (Intel Xeon).", "The learned potential PET-OMat, finite-difference Hessian to precondition DFT's relaxation (8 atoms): 7 s on 4 vCPUs (AMD EPYC).", "VASP, PBE relaxation (8 atoms, 32 k-points, 2 steps): 17 s on 16 vCPUs (Intel Xeon).", "VASP, PBE single point with band energies (8 atoms, 75 k-points, bands at 62 k-points): 34 s on 16 vCPUs (Intel Xeon).", "Together these used 28 vCPU-minutes."]}}